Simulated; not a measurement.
{"material": "amorphous SiO₂/largely crystalline HfO₂ with an oxide layer of 75% B and 25% Pm", "family": "dipole layers between amorphous silica and largely crystalline hafnia", "design": {"dopant": "B", "codopant": "Pm", "share": 25}, "added_cations_1e14_per_cm2": {"B": 5.44, "Pm": 1.81}, "method": "Learned potentials made this structure. NEP89 quenched the two films, and PET-MAD relaxed them, and then, with every mass set to 25 u, melted the middle of the stack at 5000 K, held it at 3200 K for 4.5 ps, cooled it to 1400 K in 9 ps and then to 100 K, and relaxed it. r²SCAN in our DFT code at 500 eV (PAW, Γ point, dipole correction) then relaxed it for up to 12 steps, towards 0.12 eV/Å. Atoms tagged 0 stayed where the potentials put them, and those tagged 2 moved as one body. The undoped stacks' and crystalline oxides' values were calculated beforehand in our DFT code, with the same PAW files. A threshold shift is the vacuum step of a blank, which is the same stack with a layer of HfO₂, less this stack's. The learned potential is poor for open 4f shells, so it melted La in place of Pm, and only the DFT relaxation tells the two apart. There Pm is trivalent, with its 4f electrons held in the core, so their levels are left out of the gap.", "check_against_measurements": "This method missed its check: for six elements, differences between mean shifts were 0.32 V off, where 0.25 was allowed and predicting no change gives 0.44. That supports a large change's direction, and not its size. The other quantities are unchecked. No measured shift was compared for B. No measured shift was compared for Pm.", "limits": "There is no silicon channel, gate metal or fixed charge, and the layer was put at the interface by hand. The potentials have no explicit long-range electrostatics. PET-MAD's energies favour large dipoles more than r²SCAN's do, so it probably exaggerates differences between layers. The slab's free faces can set its gap. The melt's height is fixed by an assumed volume for each oxide, which the added thickness mostly repeats.", "note": "This is one small glass. Its step scatters from glass to glass by 0.6 to 1.2 V, depending on the layer, so only the mean of many is a prediction. A state's shares are as our DFT code divides it among the atoms, and another division would give other shares.", "caution": "Some of these results are doubtful; see the notes after them.", "zero_of_the_shifts": "The blank only adds HfO₂ to HfO₂, which should shift nothing, yet its vacuum step lies 0.26 ± 0.05 V from that of the stack with no layer, for an unknown cause. So the zero of these shifts is unsure by about that much, and those from the blank were mostly more negative than the measured ones.", "threshold_shift_of_all_cells_V": {"mean": -0.311, "standard_error": 0.077, "cells": 128, "mean_from_the_stack_with_no_layer": -0.047}, "r2SCAN": {"vacuum_step_hafnia_less_silica_eV": -1.236, "slab_gap_eV": 4.223, "highest_filled_state_shares": {"O": 0.93, "Si": 0.0, "Hf": 0.04, "B": 0.0, "Pm": 0.01}, "lowest_empty_state_shares": {"O": 0.38, "Si": 0.0, "Hf": 0.61, "B": 0.01, "Pm": 0.0}, "threshold_shift_V": -0.441, "largest_force_left_eV_per_angstrom": 0.074, "dopants": {"B": {"effective_coordination_number": 3.16, "oxygen_bond_angstrom": 1.403, "share_of_its_oxygens_on_Si": 0.21, "share_of_its_oxygens_on_Hf": 0.74}, "Pm": {"effective_coordination_number": 4.64, "oxygen_bond_angstrom": 2.339, "share_of_its_oxygens_on_Si": 0.6, "share_of_its_oxygens_on_Hf": 0.4}}, "Si_O_Si_bridges": 42, "oxygens_on_one_Si": 12, "O_O_bonds": 0}, "structure_from_the_learned_potentials": {"cell_angstrom": [10.5, 10.5, 29.0], "elements": "O O O O Si O O Si Si Si O O Si O O O O Si Si O O O O O Si Si O Si O O O O O Si Si Si O Si Si Si Si O O O O O O Si O O O O O O O O O O Si Si Si O O Si O O Si O O O Si O O O Hf O O Hf O O O Hf O O Hf O Hf Hf O O O O Hf Hf Hf O O O Hf Hf O O O O O O O Hf Hf Hf Hf O O Hf Hf O O O O Hf O O Hf Hf O Hf O Hf O O O Hf O O O O O O Hf O O O O O O B B B O O O O B Pm B O O Pm O O B O O O", "tags": "01001011111001110110111010011010100000000111001001101010000100000110111021211212122221222112111221122222221111111222111112112112121212122222121111111111111111111111", "positions_angstrom": [[6.782, 2.084, 7.511], [8.068, 8.457, 10.678], [2.41, 1.189, 8.308], [6.141, 0.869, 5.271], [6.95, 4.188, 14.834], [6.708, 7.78, 6.539], [2.788, 7.993, 14.846], [10.29, 0.84, 11.482], [10.205, 5.42, 9.808], [4.271, 8.371, 14.094], [2.48, 2.944, 11.845], [4.824, 8.987, 5.392], [7.979, 6.825, 6.957], [10.486, 2.196, 12.319], [4.892, 5.925, 10.02], [0.913, 4.32, 13.452], [10.348, 5.186, 8.193], [2.387, 0.341, 9.701], [8.881, 7.349, 9.828], [9.706, 1.882, 7.913], [3.622, 0.898, 10.524], [7.97, 8.224, 13.206], [10.479, 7.06, 10.125], [5.014, 4.557, 7.708], [6.472, 1.452, 11.419], [10.426, 5.354, 6.577], [1.465, 5.712, 6.125], [0.976, 3.5, 12.099], [2.276, 9.3, 9.251], [2.702, 5.34, 8.403], [0.431, 4.361, 10.777], [10.083, 3.88, 6.021], [9.655, 10.049, 12.29], [9.359, 0.531, 8.748], [7.016, 2.098, 5.898], [4.957, 0.007, 5.999], [5.346, 5.989, 5.449], [6.513, 0.741, 8.368], [1.21, 9.049, 8.031], [5.143, 7.518, 6.059], [9.977, 2.309, 6.367], [8.554, 5.734, 10.19], [4.547, 7.835, 12.623], [9.748, 0.26, 15.317], [9.336, 6.486, 6.082], [7.905, 10.429, 8.386], [5.106, 2.161, 12.004], [2.366, 6.455, 7.276], [0.948, 1.643, 6.032], [7.018, 0.037, 12.011], [6.194, 1.224, 9.856], [7.331, 5.355, 7.147], [7.953, 5.203, 15.5], [8.602, 1.874, 5.558], [3.996, 3.481, 9.852], [1.222, 7.476, 7.821], [6.362, 3.542, 5.498], [3.753, 7.246, 6.922], [2.174, 0.802, 6.712], [3.621, 6.983, 15.934], [5.979, 4.816, 6.428], [10.334, 9.829, 8.306], [5.356, 10.391, 7.597], [4.13, 4.898, 9.024], [1.809, 9.721, 6.684], [3.617, 7.396, 17.495], [3.795, 2.428, 11.057], [3.577, 0.885, 5.891], [1.148, 0.524, 10.714], [3.186, 5.472, 15.531], [8.135, 9.35, 12.125], [8.545, 7.534, 8.277], [7.608, 5.575, 21.902], [10.356, 2.97, 16.235], [2.356, 6.694, 22.199], [2.21, 9.3, 19.489], [9.701, 4.941, 17.889], [9.358, 1.443, 22.2], [8.802, 0.963, 17.827], [7.606, 8.102, 21.71], [6.718, 4.573, 13.138], [4.106, 4.111, 23.299], [4.098, 2.854, 21.716], [5.857, 8.067, 23.662], [2.356, 1.446, 22.2], [4.646, 9.929, 14.305], [5.858, 6.693, 22.194], [4.106, 9.36, 23.297], [2.359, 5.26, 23.729], [0.418, 7.165, 18.032], [9.321, 1.463, 19.993], [0.603, 8.101, 21.713], [9.414, 2.948, 18.172], [1.085, 4.499, 15.45], [4.352, 3.518, 19.708], [5.86, 5.259, 23.723], [0.605, 2.852, 21.718], [4.607, 9.774, 18.856], [2.884, 0.514, 18.571], [5.858, 1.443, 22.199], [9.357, 2.816, 23.671], [2.354, 8.068, 23.668], [5.857, 0.007, 23.726], [2.358, 0.009, 23.727], [4.106, 0.328, 21.907], [7.606, 2.851, 21.715], [5.716, 6.956, 20.018], [9.056, 6.441, 16.636], [8.173, 10.112, 16.359], [1.036, 5.347, 18.893], [3.952, 7.835, 19.421], [1.539, 10.459, 14.145], [7.874, 3.705, 19.303], [0.606, 9.356, 23.298], [7.607, 9.356, 23.296], [9.358, 0.006, 23.727], [7.532, 2.661, 11.758], [1.934, 4.581, 17.408], [3.889, 2.265, 18.12], [7.46, 5.885, 19.558], [9.362, 6.642, 20.115], [7.608, 0.326, 21.909], [1.027, 1.257, 15.483], [3.886, 3.795, 16.623], [9.356, 8.065, 23.665], [0.426, 8.316, 19.609], [1.569, 0.459, 17.191], [7.608, 4.109, 23.296], [6.025, 2.112, 20.087], [9.356, 5.258, 23.725], [2.446, 2.814, 15.46], [0.608, 4.108, 23.302], [6.07, 4.4, 20.45], [5.856, 2.819, 23.667], [9.571, 9.678, 19.218], [0.608, 0.325, 21.908], [0.609, 5.573, 21.909], [2.356, 2.818, 23.672], [9.359, 6.692, 22.196], [4.098, 8.103, 21.713], [0.41, 3.344, 19.342], [4.106, 5.577, 21.908], [7.461, 6.601, 17.826], [4.524, 4.781, 18.232], [7.707, 2.849, 14.172], [9.197, 0.464, 19.1], [7.368, 3.314, 12.932], [6.916, 3.219, 20.312], [6.749, 9.63, 17.772], [6.666, 0.209, 15.244], [0.187, 6.264, 15.365], [2.24, 6.776, 20.008], [1.408, 2.998, 20.262], [0.221, 8.695, 14.358], [5.373, 10.377, 15.374], [4.753, 10.395, 16.643], [2.091, 1.701, 20.094], [6.147, 6.574, 11.768], [2.343, 4.078, 20.207], [8.983, 8.352, 16.053], [5.474, 9.928, 17.76], [5.611, 3.799, 15.603], [9.226, 1.002, 10.275], [5.055, 7.401, 15.212]]}, "structure_after_r2SCAN": {"cell_angstrom": [10.5, 10.5, 29.0], "elements": "O O O O Si O O Si Si Si O O Si O O O O Si Si O O O O O Si Si O Si O O O O O Si Si Si O Si Si Si Si O O O O O O Si O O O O O O O O O O Si Si Si O O Si O O Si O O O Si O O O Hf O O Hf O O O Hf O O Hf O Hf Hf O O O O Hf Hf Hf O O O Hf Hf O O O O O O O Hf Hf Hf Hf O O Hf Hf O O O O Hf O O Hf Hf O Hf O Hf O O O Hf O O O O O O Hf O O O O O O B B B O O O O B Pm B O O Pm O O B O O O", "tags": "01001011111001110110111010011010100000000111001001101010000100000110111021211212122221222112111221122222221111111222111112112112121212122222121111111111111111111111", "positions_angstrom": [[6.782, 2.084, 7.511], [8.165, 8.597, 10.582], [2.41, 1.189, 8.308], [6.141, 0.869, 5.271], [6.931, 4.529, 14.634], [6.708, 7.78, 6.539], [2.702, 8.38, 14.689], [10.277, 0.797, 11.514], [10.162, 5.434, 9.791], [4.165, 8.742, 13.873], [2.425, 2.993, 11.833], [4.824, 8.987, 5.392], [7.979, 6.825, 6.957], [10.445, 2.196, 12.296], [4.86, 5.95, 10.002], [0.784, 4.41, 13.346], [10.348, 5.186, 8.193], [2.369, 0.339, 9.71], [8.892, 7.381, 9.824], [9.706, 1.882, 7.913], [3.577, 0.924, 10.553], [7.474, 8.249, 12.956], [10.486, 7.061, 10.111], [5.014, 4.557, 7.708], [6.44, 1.583, 11.372], [10.426, 5.354, 6.577], [1.465, 5.712, 6.125], [0.904, 3.519, 12.04], [2.29, 9.301, 9.24], [2.702, 5.34, 8.403], [0.373, 4.324, 10.701], [10.083, 3.88, 6.021], [9.585, 10.016, 12.359], [9.359, 0.531, 8.748], [7.016, 2.098, 5.898], [4.957, 0.007, 5.999], [5.346, 5.989, 5.449], [6.513, 0.741, 8.368], [1.21, 9.049, 8.031], [5.143, 7.518, 6.059], [9.977, 2.309, 6.367], [8.533, 5.78, 10.185], [4.316, 8.144, 12.415], [9.815, 0.559, 15.182], [9.336, 6.486, 6.082], [7.905, 10.429, 8.386], [5.068, 2.234, 11.996], [2.366, 6.455, 7.276], [0.948, 1.643, 6.032], [7.048, 0.207, 11.972], [6.145, 1.261, 9.83], [7.331, 5.355, 7.147], [7.951, 5.572, 15.22], [8.602, 1.874, 5.558], [3.96, 3.486, 9.837], [1.222, 7.476, 7.821], [6.362, 3.542, 5.498], [3.753, 7.246, 6.922], [2.174, 0.802, 6.712], [3.569, 7.351, 15.731], [5.979, 4.816, 6.428], [10.334, 9.829, 8.306], [5.356, 10.391, 7.597], [4.13, 4.898, 9.024], [1.809, 9.721, 6.684], [3.558, 7.776, 17.279], [3.745, 2.462, 11.058], [3.577, 0.885, 5.891], [1.124, 0.443, 10.742], [3.155, 5.843, 15.313], [8.017, 9.408, 12.043], [8.545, 7.534, 8.277], [7.541, 5.923, 21.657], [10.332, 3.273, 16.047], [2.29, 7.042, 21.953], [2.173, 9.665, 19.256], [9.682, 5.274, 17.59], [9.292, 1.79, 21.954], [8.726, 1.326, 17.585], [7.539, 8.449, 21.464], [6.624, 4.822, 12.94], [4.04, 4.458, 23.053], [4.031, 3.202, 21.47], [5.79, 8.415, 23.416], [2.289, 1.793, 21.955], [4.6, 10.282, 14.065], [5.792, 7.041, 21.948], [4.039, 9.707, 23.051], [2.292, 5.608, 23.483], [0.349, 7.534, 17.783], [9.248, 1.809, 19.755], [0.537, 8.448, 21.467], [9.344, 3.295, 17.944], [1.004, 4.832, 15.297], [4.28, 3.891, 19.488], [5.793, 5.606, 23.477], [0.538, 3.199, 21.472], [4.599, 10.117, 18.625], [2.878, 0.869, 18.343], [5.791, 1.791, 21.953], [9.291, 3.163, 23.425], [2.287, 8.415, 23.423], [5.79, 0.355, 23.48], [2.291, 0.357, 23.481], [4.039, 0.676, 21.661], [7.539, 3.199, 21.469], [5.656, 7.311, 19.776], [9.016, 6.807, 16.392], [8.155, 10.458, 16.119], [0.961, 5.701, 18.686], [3.901, 8.198, 19.202], [1.573, 10.82, 13.909], [7.806, 4.073, 19.059], [0.54, 9.704, 23.052], [7.541, 9.703, 23.05], [9.291, 0.354, 23.481], [7.455, 2.851, 11.625], [1.896, 4.959, 17.209], [3.848, 2.639, 17.898], [7.388, 6.239, 19.323], [9.321, 6.963, 19.861], [7.541, 0.674, 21.663], [1.056, 1.619, 15.233], [3.856, 4.176, 16.421], [9.289, 8.412, 23.419], [0.393, 8.679, 19.365], [1.632, 0.783, 16.919], [7.542, 4.457, 23.05], [5.957, 2.471, 19.836], [9.289, 5.606, 23.479], [2.432, 3.202, 15.279], [0.541, 4.455, 23.056], [6.002, 4.753, 20.235], [5.789, 3.166, 23.421], [9.549, 10.042, 18.941], [0.541, 0.672, 21.662], [0.542, 5.921, 21.663], [2.289, 3.166, 23.426], [9.292, 7.04, 21.95], [4.032, 8.451, 21.467], [0.334, 3.698, 19.113], [4.039, 5.925, 21.662], [7.434, 6.946, 17.587], [4.468, 5.175, 18.032], [7.686, 3.172, 14.018], [9.139, 0.822, 18.845], [7.297, 3.556, 12.763], [6.843, 3.575, 20.074], [6.745, 9.958, 17.536], [6.655, 0.51, 14.981], [0.181, 6.638, 15.122], [2.164, 7.14, 19.765], [1.336, 3.348, 20.03], [0.336, 9.045, 14.361], [5.354, 10.696, 15.131], [4.748, 10.72, 16.403], [2.027, 2.058, 19.844], [5.926, 6.799, 11.767], [2.263, 4.438, 19.99], [8.938, 8.697, 15.751], [5.466, 10.257, 17.524], [5.615, 4.171, 15.448], [9.232, 0.971, 10.289], [4.977, 7.781, 14.978]]}, "notes_on_the_results": {"known_limit": "Where our DFT code holds a lanthanide's 4f shell in the core, it uses pslibrary's PAW files with an added f projector. That projector was set by agreement with VASP, so a repeat in VASP isn't wholly independent. "}, "run_times": ["melt and quench of 2 cells with the learned potential PET-MAD, 64 runs (164 atoms): 3,337 to 7,454 s each on 4 vCPUs (AMD EPYC).", "r²SCAN relaxation in our DFT code, 128 runs (164 atoms): 127 to 736 s each on 16 vCPUs (AMD EPYC, Intel Xeon).", "HSE06 single point in our DFT code, 4 runs (164 atoms): 388 to 731 s each on 16 vCPUs (AMD EPYC, Intel Xeon)."]}